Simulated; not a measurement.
{"formula": "EuSe2", "space_group": "I4/mcm", "property": "relaxed structure and ground state", "method": {"name": "revPBE", "program": "dft", "in_general": "The crystal is relaxed with density functional theory in a plane-wave PAW code, using revPBE, a GGA functional, with spin. DFT starts from a learned potential's guess (PET-MAD or PET-OMat) where that lies near the starting structure, and from the starting structure too where the guess goes far. A few collinear magnetic orders are tried wherever a moment survives, and the relaxation keeps the starting symmetry unless such an order lowers it. All this is at 0 K, for perfectly ordered crystals, without zero-point energy, spin–orbit coupling, a Hubbard U or long-range dispersion forces.", "caveats": ["The ground state's runs didn't search the filling of the open d or f shell, so a state of lower energy, perhaps with a gap, may have been missed."]}, "notes": ["Eu's 4f electrons are in the valence. Functionals often place such levels poorly, and we haven't tested revPBE on them."], "caution": "Some of these results are doubtful; see the notes after them.", "values": {"volume_Å3_per_atom": 27.09, "density_g_per_cm3": 6.33, "formation_energy_eV_per_atom": -1.281, "band_gap_eV": 0.0, "magnetic_order": "ferromagnetic", "net_spin_moment_μB_per_formula_unit": 6.98, "largest_atomic_spin_moment_μB": 6.77}, "structure": {"cell": {"a": 6.44, "c": 7.838}, "sites": [["Eu", "4a", 0, 0, 0.25], ["Se", "8h", 0.1375, 0.6375, 0]], "relaxed_in": "revPBE", "starting_structure": "a calculated one from the Alexandria database", "before_relaxation": {"space_group": "I4/mcm", "cell": {"a": 6.371, "c": 7.768}, "sites": [["Eu", "4a", 0, 0, 0.25], ["Se", "8h", 0.1379, 0.6379, 0]]}}, "notes_on_the_results": {"notes": ["Relaxed EuSe₂: space group I4/mcm, 6 atoms in the primitive cell, 27.09 Å³ per atom, 6.33 g/cm³", "Neighbours: Eu has 8 Se at 3.17 Å [distorted EuSe₈ square antiprism]. Se has 1 Se at 2.50 Å and 4 Eu at 3.17 Å. The shortest Eu–Eu distance is 3.92 Å.", "Formation energy: −1.281 eV per atom, from bcc Eu (space group Im-3m, antiferromagnetic in revPBE) and trigonal Se (space group P3_121).", "Magnetism: undecided, since the lowest states are too close to rank with confidence. One has opposed spins and no net moment, and the results here are for another, which is ferromagnetic, with a net moment of 6.98 μB per formula unit (μ₀M = 1.001 T). The pairs that Se bridges at over 140° are Eu–Se–Eu at 6.01 Å (142°). The moments within atomic spheres, whose radii are about 0.4 of each atom's shortest bond and so grow with it, are Eu 6.77 μB.", "This is the lowest state found from seven collinear starts. On the structure relaxed from parallel spins, rougher runs with fewer k-points give the states these energies in meV per Eu, by the share of Eu–Eu pairs that are opposed: parallel, 0; none at 3.92 Å, half at 4.55 Å and half at 6.01 Å, +1.8; none at 3.92 Å, all at 4.55 Å and all at 6.01 Å, +3.1; all at 3.92 Å, half at 4.55 Å and half at 6.01 Å, +3.5. With the full k-points, and relaxed only where that promised a gain, the best other state lies 1.8 meV per Eu higher. The list leaves out further states, from +3.7 up.", "Band gap (revPBE): none, so it is a metal. The density of states at the Fermi level, averaged over about 0.1 eV, is 0.34 per eV per atom. Its spin polarisation is 57%, in favour of the majority spin. It isn't a half-metal: the minority spin has a gap of 0.63 eV, but the Fermi level lies 0.08 eV above it."]}, "run_times": {"this_calculation": ["The learned potential PET-OMat, first guess at the structure, which DFT may not use (6 atoms): 10 s on 4 vCPUs (AMD EPYC).", "revPBE single point, 9 runs (spin-polarised): from 6 s (6 atoms, 75 k-points) to 25 s (12 atoms, 96 k-points, light settings) on 4 vCPUs, summing to 1.9 min.", "revPBE single point, 3 runs (12 atoms, spin-polarised): from 9 s to 35 s (both of those: 256 k-points) on 16 vCPUs, summing to 54 s.", "revPBE relaxation (6 atoms, 7×7×7 k-mesh, spin-polarised, 5 steps): 23 s on 4 vCPUs (Intel Xeon).", "revPBE single point with band energies, 3 runs (6 atoms, 8×8×8 k-mesh, spin-polarised): from 10 s (bands at 25 k-points) to 20 s (bands at 145 k-points) on 4 vCPUs (AMD EPYC), summing to 41 s.", "Together these used 27 vCPU-minutes."]}}